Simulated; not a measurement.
{"formula": "CuMg30MnO32", "space_group": "P4/mmm", "property": "effective masses", "method": {"name": "r²SCAN+U without spin–orbit coupling or phonons, as the bare bands' conductivity masses, averaged over each edge's carriers at 300 K", "program": "The DFT code and BoltzTraP2 26.3.1"}, "notes": ["A carrier's mass is the harmonic mean over directions.", "The distance to the next band is the least at one k-point, among the states within 0.1 eV of the edge.", "A density-of-states mass is that of one band with both spins which would hold as many carriers.", "The moments are held in their order, which a real crystal may have lost at 300 K. Another order, even of nearly the same energy, can halve or double a heavy mass.", "Values are capped at 50 mₑ. A heavier mass is only rough, and the interpolation's noise can make it far too light.", "The calculated cell is nearly 32 copies of a smaller one. That folds the bands, so the next band can be the same one, brought from another wavevector.", "These masses can depend strongly on the U, and with the same U two codes differed by a quarter in one of our tests. Real carriers in such a crystal may hop as small polarons, which are left out.", "The remaining notes are on the crystal's structure and ground state.", "r²SCAN binds monovalent Cu in oxides too weakly against divalent Cu and the metal, by about 0.1 eV for each Cu atom in our test against measurement. So it makes Cu₂O unstable against CuO and Cu, though the real one is stable.", "r²SCAN+U can choose the wrong magnetic order, or give one to a crystal that really has none."], "caution": "Some of these results are doubtful; see the notes after them.", "values": {"electron_mass_mₑ": 13, "electron_masses_by_direction_mₑ": {"in the ab plane": 8.9, "along c": "over 50"}, "electron_density_of_states_mass_mₑ": 7.7, "effective_density_of_conduction_states_at_300_K_per_cm3": 5.4e+20, "distance_to_the_next_conduction_band_of_its_spin_eV": 2.99, "distance_to_the_conduction_bottom_of_the_other_spin_eV": 3.15, "hole_mass_mₑ": 13, "hole_masses_by_direction_mₑ": {"in the ab plane": 8.9, "along c": "over 50"}, "hole_density_of_states_mass_mₑ": 7.2, "effective_density_of_valence_states_at_300_K_per_cm3": 4.8e+20, "distance_to_the_next_valence_band_of_its_spin_eV": 0.0, "distance_to_the_valence_top_of_the_other_spin_eV": 0.66}, "structure": {"cell": {"a": 8.406, "c": 8.476}, "sites": [["Cu", "1a", 0, 0, 0], ["Mg", "1b", 0, 0, 0.5], ["Mg", "1d", 0.5, 0.5, 0.5], ["Mg", "2e", 0, 0.5, 0.5], ["Mg", "2f", 0, 0.5, 0], ["Mg", "4j", 0.2483, 0.2483, 0], ["Mg", "4k", 0.2499, 0.2499, 0.5], ["Mg", "8s", 0.2478, 0, 0.2511], ["Mg", "8t", 0.2487, 0.5, 0.2512], ["Mn", "1c", 0.5, 0.5, 0], ["O", "2g", 0, 0, 0.2628], ["O", "2h", 0.5, 0.5, 0.2563], ["O", "4i", 0, 0.5, 0.2493], ["O", "4l", 0.2468, 0, 0], ["O", "4m", 0.2521, 0, 0.5], ["O", "4n", 0.2434, 0.5, 0], ["O", "4o", 0.2494, 0.5, 0.5], ["O", "8r", 0.2501, 0.2501, 0.2492]], "relaxed_in": "r²SCAN+U (U = 1.7 eV on Mn)", "starting_structure": "a calculated one from the Materials Project"}, "ground_state": {"method": "r²SCAN+U", "program": "dft", "energy_above_hull_meV_per_atom": 21, "magnetic_order": "ferrimagnetic", "kind_of_order_is_decided_in_this_method": false}, "notes_on_the_results": {"notes": ["Electrons: 8.89 mₑ in the ab plane and 11000 along c, with a harmonic mean of 13.3. Their density-of-states mass, that of one band with both spins which would hold as many carriers as all their valleys do, is 7.75 mₑ. At the edge's own wavevector, the next band of its spin lies 4.26 eV higher. Among the states within 0.1 eV of the edge, that vertical distance falls to about 2.99 eV. The other spin's edge lies about 3.15 eV higher.", "Holes: 8.93 mₑ in the ab plane and 69 along c, with a harmonic mean of 12.6. Their density-of-states mass, that of one band with both spins which would hold as many carriers as all their valleys do, is 7.16 mₑ. At the edge's own wavevector, the next band of its spin lies 0.05 eV lower. Among the states within 0.1 eV of the edge, that vertical distance falls to zero. The other spin's edge lies about 0.66 eV lower.", "The gap of these bands, 0.59 eV, is well under HSE06's, 2.20, but HSE06 can overstate the gaps of such compounds, so either may be the nearer.", "The real crystal may be a metal, without these band edges.", "The remaining notes are on the crystal's structure and ground state.", "The magnetic order is undecided, since the lowest states are too close to rank with confidence.", "The crystal has moments on Cu, which has no U, and in our tests on such compounds the gap in r²SCAN+U was typically a third of HSE06's."], "on_the_method": {"known_error": "We have no test on magnets or on bands as narrow as its electrons' and holes', whose masses depend strongly on the functional and the U, and whose real carriers often hop as small polarons."}}, "run_times": {"this_property": ["r²SCAN+U single point with band energies, 7 runs (64 atoms, 150 k-points, spin-polarised): from 68 s (bands at 1 k-point) to 5.7 min (bands at 160 k-points) on 16 vCPUs (Intel Xeon), summing to 23 min.", "BoltzTraP2, band interpolation and Boltzmann transport (64 atoms, 4 bands, 90 irreducible k-points): 3 s on 4 vCPUs (AMD EPYC).", "Together these used 6.3 vCPU-hours."]}}